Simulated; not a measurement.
{"material": "monolayer WSSe (Se side down) on Pt₃Sn(111)", "family": "contacts to monolayer semiconductors", "design": {"channel": "Se-down-WSSe", "contact": "Pt3Sn", "face": null}, "system": "monolayer WSSe (Se side down) on Pt₃Sn(111)", "channel": "WSSe (Se side down)", "contact": "Pt₃Sn", "contact_structure": "L1₂", "contact_face": "(111)", "method": "One unstrained sheet on a slab of the contact, relaxed in r²SCAN+rVV10 by our DFT code, with 0.1 eV of Gaussian smearing, from a structure that the learned potential PET-MAD had chosen and relaxed. The free sheet's HSE06 band edges, with spin–orbit shifts from r²SCAN in VASP, are placed by the electrostatic potential at the sheet's innermost atoms. The values are the cells' weighted mean.", "check_against_measurements": {"summary": "Against published spectra of 18 monolayers on clean conductors (such as those of Bruix et al.), hole barriers were 0.20 eV off (root mean square, and 0.64 at worst), and the change from one channel to another 0.13 eV off, while three monolayer transistors' electron barriers (Xing et al. and Liu et al.) were 0.16 to 0.63 eV under the calculated ones. The change from one contact to another is much less sure: in those spectra it was 0.23 eV off, no better than predicting no change (0.20), and in devices, mostly of thicker flakes that were calculated as one sheet, it was 0.34 eV off against 0.42, a gain that rests on one laboratory's series, with only 5 of 14 large calculated changes measured at half their size or more. One more measured contact gave no result, as its relaxation didn't settle. A later comparison, with one spectrum each of MoSSe, WSSe, PtTe₂, phosphorene, arsenene and PbI₂ (such as that of Sakano et al.), was worse: their hole barriers were 0.38 eV off (0.73 for phosphorene), and a change of channel 0.41 eV, against 0.73 for predicting none. Beyond those, only the dichalcogenides of Mo and W, PtSe₂, InSe and GaSe were compared. The other properties, the metallic compounds and most of the other contacts weren't.", "properties": {"electron barrier": {"bar": "missed, with an error of 0.23 eV in a change of contact in spectra, against 0.20 for predicting no change, though it met the bar in devices and, over all the spectra, for a change of channel", "least_change_taken_as_resolved": "0.45 eV"}, "hole barrier": {"bar": "missed, with an error of 0.23 eV in a change of contact in spectra, against 0.20 for predicting no change, though it met the bar in devices and, over all the spectra, for a change of channel", "least_change_taken_as_resolved": "0.45 eV"}}, "failed": {"a barrier's change between two contacts, against spectra": "an error in a change of 0.23 eV, against a bar of 0.40 and 0.20 for predicting no change, though it beat that against devices"}}, "limits": "This is an ideal, clean and static contact to an undoped sheet, unlike a metal that is evaporated straight onto one. The free sheet's edges are moved rigidly, which leaves out the contact's screening of the gap and the mixing of their states. Barriers read from transistors can be far lower. Only pure Fe, Co and Ni have spin, and no charge density wave is looked for, though a contact's free top layer can relax into one. The sheet can shift one thin slab's work function by up to about 0.3 eV.", "notes": ["its edges are moved with the potential at its middle, so once carriers enter a band that lies on one side, the barriers can be off by about 0.3 eV"], "definitions": "The electron barrier is the sheet's conduction edge less the Fermi level, and the hole barrier the Fermi level less its valence edge. The spacing is between the two facing planes of atoms. The work of separation parts the two without letting either relax.", "free_sheet": {"structure": "Janus 2H", "lattice_A": [3.233, 3.233], "ionisation_energy_eV": 5.216, "electron_affinity_eV": 3.286}, "values": {"electron_barrier_eV": 1.211, "hole_barrier_eV": 0.719, "work_function_of_slab_underside_eV": 5.241, "vacuum_level_change_on_adding_sheet_eV": -0.012, "rigid_work_of_separation_J_per_m2": 0.671, "spacing_between_outer_planes_A": 2.949}, "cells": [{"contact_thickness": "4 planes", "contact_strains": [-0.0125, -0.0125], "area_A2": 27.16, "weight": 0.5, "values": {"electron_barrier_eV": 1.215, "hole_barrier_eV": 0.715, "work_function_of_slab_underside_eV": 5.249, "vacuum_level_change_on_adding_sheet_eV": -0.016, "rigid_work_of_separation_J_per_m2": 0.669, "spacing_between_outer_planes_A": 2.946}, "largest_force_eV_per_A": 0.024, "structure_from_learned_potential": {"cell_A": [[0.0, 5.6, 0.0], [-4.849, -2.8, 0.0], [0.0, 0.0, 27.362]], "symbols": ["W", "S", "Se", "W", "S", "Se", "W", "S", "Se", "Pt", "Pt", "Pt", "Sn", "Pt", "Pt", "Pt", "Sn", "Pt", "Pt", "Pt", "Sn", "Pt", "Pt", "Pt", "Sn"], "positions_A": [[-3.716, 4.978, 18.824], [-3.722, 6.848, 20.358], [-3.714, 6.848, 17.141], [-0.497, 4.975, 18.822], [-0.492, 6.847, 20.356], [-0.488, 6.837, 17.138], [-2.106, 7.791, 18.82], [-2.106, 9.647, 20.362], [-2.115, 9.656, 17.089], [0.085, 0.148, 14.224], [-2.439, 1.395, 14.217], [-2.236, 4.202, 14.439], [0.075, 2.836, 14.196], [-3.233, 0.0, 11.897], [-0.808, 4.2, 11.897], [-0.808, 1.4, 11.897], [-3.233, 2.8, 11.977], [-1.616, 2.8, 9.585], [-4.041, -1.4, 9.585], [-4.041, 1.4, 9.585], [-1.616, 0.0, 9.536], [0.0, 0.0, 7.29], [-2.425, 1.4, 7.29], [-2.425, -1.4, 7.29], [0.0, 2.8, 7.0]]}, "structure_after_dft": {"cell_A": [[0.0, 5.6, 0.0], [-4.849, -2.8, 0.0], [0.0, 0.0, 27.362]], "symbols": ["W", "S", "Se", "W", "S", "Se", "W", "S", "Se", "Pt", "Pt", "Pt", "Sn", "Pt", "Pt", "Pt", "Sn", "Pt", "Pt", "Pt", "Sn", "Pt", "Pt", "Pt", "Sn"], "positions_A": [[-3.792, 4.978, 18.894], [-3.79, 6.848, 20.427], [-3.788, 6.852, 17.209], [-0.564, 4.976, 18.9], [-0.564, 6.85, 20.424], [-0.566, 6.835, 17.198], [-2.178, 7.792, 18.891], [-2.179, 9.649, 20.428], [-2.182, 9.659, 17.17], [0.067, 0.073, 14.232], [-2.398, 1.41, 14.226], [-2.324, 4.221, 14.338], [0.049, 2.826, 14.186], [-3.233, 0.0, 11.863], [-0.808, 4.2, 11.863], [-0.808, 1.4, 11.863], [-3.233, 2.8, 11.97], [-1.616, 2.8, 9.561], [-4.041, -1.4, 9.561], [-4.041, 1.4, 9.561], [-1.616, 0.0, 9.467], [0.0, 0.0, 7.241], [-2.425, 1.4, 7.241], [-2.425, -1.4, 7.241], [0.0, 2.8, 7.006]]}}, {"contact_thickness": "5 planes", "contact_strains": [-0.0125, -0.0125], "area_A2": 27.16, "weight": 0.5, "values": {"electron_barrier_eV": 1.207, "hole_barrier_eV": 0.723, "work_function_of_slab_underside_eV": 5.234, "vacuum_level_change_on_adding_sheet_eV": -0.008, "rigid_work_of_separation_J_per_m2": 0.672, "spacing_between_outer_planes_A": 2.951}, "largest_force_eV_per_A": 0.037, "structure_from_learned_potential": {"cell_A": [[0.0, 5.6, 0.0], [-4.849, -2.8, 0.0], [0.0, 0.0, 29.732]], "symbols": ["W", "S", "Se", "W", "S", "Se", "W", "S", "Se", "Pt", "Pt", "Pt", "Sn", "Pt", "Pt", "Pt", "Sn", "Pt", "Pt", "Pt", "Sn", "Pt", "Pt", "Pt", "Sn", "Pt", "Pt", "Pt", "Sn"], "positions_A": [[-3.705, 4.985, 21.194], [-3.71, 6.856, 22.728], [-3.703, 6.855, 19.511], [-0.485, 4.982, 21.191], [-0.48, 6.854, 22.726], [-0.476, 6.845, 19.509], [-2.095, 7.798, 21.19], [-2.094, 9.655, 22.732], [-2.104, 9.664, 19.459], [0.095, 0.155, 16.591], [-2.434, 1.399, 16.586], [-2.224, 4.205, 16.815], [0.082, 2.839, 16.567], [-3.233, 0.0, 14.264], [-0.808, 4.2, 14.264], [-0.808, 1.4, 14.264], [-3.233, 2.8, 14.335], [-1.616, 2.8, 11.933], [-4.041, -1.4, 11.933], [-4.041, 1.4, 11.933], [-1.616, 0.0, 11.919], [0.0, 0.0, 9.6], [-2.425, 1.4, 9.6], [-2.425, -1.4, 9.6], [0.0, 2.8, 9.584], [-3.233, 0.0, 7.31], [-0.808, 4.2, 7.31], [-0.808, 1.4, 7.31], [-3.233, 2.8, 7.0]]}, "structure_after_dft": {"cell_A": [[0.0, 5.6, 0.0], [-4.849, -2.8, 0.0], [0.0, 0.0, 29.732]], "symbols": ["W", "S", "Se", "W", "S", "Se", "W", "S", "Se", "Pt", "Pt", "Pt", "Sn", "Pt", "Pt", "Pt", "Sn", "Pt", "Pt", "Pt", "Sn", "Pt", "Pt", "Pt", "Sn", "Pt", "Pt", "Pt", "Sn"], "positions_A": [[-3.787, 4.966, 21.27], [-3.785, 6.837, 22.803], [-3.783, 6.84, 19.584], [-0.559, 4.964, 21.276], [-0.559, 6.838, 22.8], [-0.56, 6.823, 19.573], [-2.173, 7.781, 21.267], [-2.174, 9.637, 22.805], [-2.177, 9.647, 19.548], [0.053, 0.072, 16.61], [-2.413, 1.394, 16.6], [-2.329, 4.204, 16.702], [0.042, 2.819, 16.558], [-3.233, 0.0, 14.224], [-0.808, 4.2, 14.224], [-0.808, 1.4, 14.224], [-3.233, 2.8, 14.354], [-1.616, 2.8, 11.91], [-4.041, -1.4, 11.91], [-4.041, 1.4, 11.91], [-1.616, 0.0, 11.878], [0.0, 0.0, 9.584], [-2.425, 1.4, 9.584], [-2.425, -1.4, 9.584], [0.0, 2.8, 9.52], [-3.233, 0.0, 7.272], [-0.808, 4.2, 7.272], [-0.808, 1.4, 7.272], [-3.233, 2.8, 6.986]]}}], "notes_on_the_results": {"notes": ["the sheet is polar, so its ionisation energy and affinity are those of the side that faces the contact; on the free sheet's far side the vacuum level differs from that side's by +0.71 eV, in r²SCAN"]}, "run_times": ["starting structure from the learned potential PET-MAD, 2 runs (25 to 29 atoms): 36 to 39 s each on 16 vCPUs (AMD EPYC).", "r²SCAN+rVV10 relaxation in our DFT code, 2 runs (25 to 29 atoms): 92 to 339 s each on 16 vCPUs (AMD EPYC).", "r²SCAN+rVV10 single point in our DFT code, 2 runs (25 to 29 atoms): 82 to 88 s each on 16 vCPUs (AMD EPYC).", "r²SCAN+rVV10 single points on the whole and its two parts in our DFT code, 2 runs (25 to 29 atoms): 62 to 76 s each on 16 vCPUs (AMD EPYC)."]}